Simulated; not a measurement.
{"series": "Hf0.25Zr0.75O2 with 1 X on cation sites and 1 anion vacancy, in a cell of 32 formula units, stress-free", "what_changes": "the element X", "about": "These values are gathered from the members' own records, and the series may have further members that aren't given here. A pair of members is compared in the methods that have both. The methods disagree on it if two put it in opposite orders, each by more than any stated margin, and it's otherwise too close to tell if one is within that margin. Signs are counted likewise. A percentage is null where the mean size is within the margin. Agreement between methods doesn't show that they're right.", "quantities": [{"quantity": "the monoclinic (P2₁/c) phase's energy over the polar phase's, in meV per formula unit", "methods_and_checks": ["DFT, from structures that the learned potential PET-MAD proposed. Each semilocal functional has its own relaxations, and any other method is a single point on those of r²SCAN+rVV10. The nearest checks against measurements follow, for r²SCAN+rVV10. The tetragonal phase's energy over the monoclinic's at 0 K, against the heats of that change in hot HfO2 and ZrO2: 28% too high on 2 values (mark 30%); the change is 98% off. This missed our marks. Whether the dopants with which one lab found a high remanent polarisation (Y, La, Sr, Ba, Nd, Sm and Er) favour polar over monoclinic HfO2, at 6.25%, more than those with a low one (Al, Ga, In, Mg, Co and Ni): 42 of 42 pairs go the right way. This met our marks. The order within either group wasn't tested. Which way HfO2's phases move with more Y, Sr, Ba, Mg or Ce, against experiment: 5 of 6 go the right way. This met our marks. The wrong one is Mg's."], "members": [{"member": "Sr", "r²SCAN+rVV10": -23.8, "r²SCAN": -39.7, "PBEsol": -41.2, "LDA": -28.2, "HSE06": -51.5}, {"member": "Mg", "r²SCAN+rVV10": -36.8, "r²SCAN": -52.4, "PBEsol": -53.5, "LDA": -40.9, "HSE06": -64.7}, {"member": "Ca", "r²SCAN+rVV10": -30.5, "r²SCAN": -46.7, "PBEsol": -48.1, "LDA": -35.3, "HSE06": -59.3}, {"member": "Ba", "r²SCAN+rVV10": -21.7, "r²SCAN": -36.7, "PBEsol": -38.2, "LDA": -25.8, "HSE06": -47.0}], "agreement": {"margin": 2.0, "all methods": {"on_each_member's_sign": {"agree": 4, "disagree": 0}, "on_each_pair's_order": {"agree": 6, "disagree": 0}}, "r²SCAN against r²SCAN+rVV10": {"on_each_member's_sign": {"agree": 4, "disagree": 0}, "on_each_pair's_order": {"agree": 6, "disagree": 0}, "mean_difference": -15.7, "mean_absolute_difference_as_percent_of_the_mean_size": 55.6, "mean_absolute_difference_in_changes_between_members_as_percent_of_their_mean_size": 7.5}, "PBEsol against r²SCAN+rVV10": {"on_each_member's_sign": {"agree": 4, "disagree": 0}, "on_each_pair's_order": {"agree": 6, "disagree": 0}, "mean_difference": -17.1, "mean_absolute_difference_as_percent_of_the_mean_size": 60.5, "mean_absolute_difference_in_changes_between_members_as_percent_of_their_mean_size": 7.7}, "LDA against r²SCAN+rVV10": {"on_each_member's_sign": {"agree": 4, "disagree": 0}, "on_each_pair's_order": {"agree": 6, "disagree": 0}, "mean_difference": -4.35, "mean_absolute_difference_as_percent_of_the_mean_size": 15.4, "mean_absolute_difference_in_changes_between_members_as_percent_of_their_mean_size": 4.6}, "HSE06 against r²SCAN+rVV10": {"on_each_member's_sign": {"agree": 4, "disagree": 0}, "on_each_pair's_order": {"agree": 6, "disagree": 0}, "mean_difference": -27.4, "mean_absolute_difference_as_percent_of_the_mean_size": 97.3, "mean_absolute_difference_in_changes_between_members_as_percent_of_their_mean_size": 20.6}}}, {"quantity": "the tetragonal (P4₂/nmc) phase's energy over the polar phase's, in meV per formula unit", "methods_and_checks": ["DFT, from structures that the learned potential PET-MAD proposed. Each semilocal functional has its own relaxations, and any other method is a single point on those of r²SCAN+rVV10. The nearest checks against measurements follow, for r²SCAN+rVV10. The tetragonal phase's energy over the monoclinic's at 0 K, against the heats of that change in hot HfO2 and ZrO2: 28% too high on 2 values (mark 30%); the change is 98% off. This missed our marks. Whether the dopants with which one lab found a high remanent polarisation (Y, La, Sr, Ba, Nd, Sm and Er) favour polar over monoclinic HfO2, at 6.25%, more than those with a low one (Al, Ga, In, Mg, Co and Ni): 42 of 42 pairs go the right way. This met our marks. The order within either group wasn't tested. Which way HfO2's phases move with more Y, Sr, Ba, Mg or Ce, against experiment: 5 of 6 go the right way. This met our marks. The wrong one is Mg's."], "members": [{"member": "Sr", "r²SCAN+rVV10": 24.3, "r²SCAN": 27.7, "PBEsol": 22.2, "LDA": 8.7, "HSE06": 26.6}, {"member": "Mg", "r²SCAN+rVV10": 26.2, "r²SCAN": 30.7, "PBEsol": 24.9, "LDA": 9.7, "HSE06": 30.2}, {"member": "Ca", "r²SCAN+rVV10": 24.0, "r²SCAN": 28.4, "PBEsol": 22.9, "LDA": 7.2, "HSE06": 27.9}, {"member": "Ba", "r²SCAN+rVV10": 30.6, "r²SCAN": 32.2, "PBEsol": 26.2, "LDA": 14.7, "HSE06": 29.8}], "agreement": {"margin": 2.0, "all methods": {"on_each_member's_sign": {"agree": 4, "disagree": 0}, "on_each_pair's_order": {"agree": 1, "disagree": 0, "too_close_to_tell": 5}}, "r²SCAN against r²SCAN+rVV10": {"on_each_member's_sign": {"agree": 4, "disagree": 0}, "on_each_pair's_order": {"agree": 3, "disagree": 0, "too_close_to_tell": 3}, "mean_difference": 3.47, "mean_absolute_difference_as_percent_of_the_mean_size": 13.2, "mean_absolute_difference_in_changes_between_members_as_percent_of_their_mean_size": 44.7}, "PBEsol against r²SCAN+rVV10": {"on_each_member's_sign": {"agree": 4, "disagree": 0}, "on_each_pair's_order": {"agree": 2, "disagree": 0, "too_close_to_tell": 4}, "mean_difference": -2.23, "mean_absolute_difference_as_percent_of_the_mean_size": 8.5, "mean_absolute_difference_in_changes_between_members_as_percent_of_their_mean_size": 49.3}, "LDA against r²SCAN+rVV10": {"on_each_member's_sign": {"agree": 4, "disagree": 0}, "on_each_pair's_order": {"agree": 4, "disagree": 0, "too_close_to_tell": 2}, "mean_difference": -16.2, "mean_absolute_difference_as_percent_of_the_mean_size": 61.7, "mean_absolute_difference_in_changes_between_members_as_percent_of_their_mean_size": 19.4}, "HSE06 against r²SCAN+rVV10": {"on_each_member's_sign": {"agree": 4, "disagree": 0}, "on_each_pair's_order": {"agree": 2, "disagree": 0, "too_close_to_tell": 4}, "mean_difference": 2.35, "mean_absolute_difference_as_percent_of_the_mean_size": 10.5, "mean_absolute_difference_in_changes_between_members_as_percent_of_their_mean_size": 73.7}}}, {"quantity": "the polar phase's gap, in eV", "methods_and_checks": ["DFT, from structures that the learned potential PET-MAD proposed. Each semilocal functional has its own relaxations, and any other method is a single point on those of r²SCAN+rVV10. The gap counts a defect's level. The nearest checks against measurements follow. The HSE06 gap, against a film of Hf0.5Zr0.5O2: 6% too high on 1 value (mark 10%). This met our marks."], "members": [{"member": "Sr", "r²SCAN+rVV10": 3.98, "r²SCAN": 4.02, "PBEsol": 3.53, "LDA": 3.5, "HSE06": 5.09}, {"member": "Mg", "r²SCAN+rVV10": 4.01, "r²SCAN": 4.08, "PBEsol": 3.6, "LDA": 3.57, "HSE06": 5.16}, {"member": "Ca", "r²SCAN+rVV10": 3.9, "r²SCAN": 3.97, "PBEsol": 3.5, "LDA": 3.47, "HSE06": 5.04}, {"member": "Ba", "r²SCAN+rVV10": 4.23, "r²SCAN": 4.24, "PBEsol": 3.71, "LDA": 3.71, "HSE06": 5.31}], "agreement": {"margin": 0.03, "all methods": {"on_each_member's_sign": {"agree": 4, "disagree": 0}, "on_each_pair's_order": {"agree": 4, "disagree": 0, "too_close_to_tell": 2}}, "r²SCAN against r²SCAN+rVV10": {"on_each_member's_sign": {"agree": 4, "disagree": 0}, "on_each_pair's_order": {"agree": 5, "disagree": 0, "too_close_to_tell": 1}, "mean_difference": 0.0475, "mean_absolute_difference_as_percent_of_the_mean_size": 1.2, "mean_absolute_difference_in_changes_between_members_as_percent_of_their_mean_size": 20.6}, "PBEsol against r²SCAN+rVV10": {"on_each_member's_sign": {"agree": 4, "disagree": 0}, "on_each_pair's_order": {"agree": 4, "disagree": 0, "too_close_to_tell": 2}, "mean_difference": -0.445, "mean_absolute_difference_as_percent_of_the_mean_size": 11.0, "mean_absolute_difference_in_changes_between_members_as_percent_of_their_mean_size": 39.2}, "LDA against r²SCAN+rVV10": {"on_each_member's_sign": {"agree": 4, "disagree": 0}, "on_each_pair's_order": {"agree": 4, "disagree": 0, "too_close_to_tell": 2}, "mean_difference": -0.468, "mean_absolute_difference_as_percent_of_the_mean_size": 11.6, "mean_absolute_difference_in_changes_between_members_as_percent_of_their_mean_size": 30.4}, "HSE06 against r²SCAN+rVV10": {"on_each_member's_sign": {"agree": 4, "disagree": 0}, "on_each_pair's_order": {"agree": 5, "disagree": 0, "too_close_to_tell": 1}, "mean_difference": 1.12, "mean_absolute_difference_as_percent_of_the_mean_size": 27.8, "mean_absolute_difference_in_changes_between_members_as_percent_of_their_mean_size": 23.5}}}, {"quantity": "the barrier to uniform reversal by the tetragonal structure, in meV per formula unit", "methods_and_checks": ["DFT, from structures that the learned potential PET-MAD proposed. Each semilocal functional has its own relaxations, and any other method is a single point on those of r²SCAN+rVV10. A barrier is its top over the starting state, so it leaves out the larger climb from any lower structure on the way. Barriers have no measured values. The nearest checks against measurements follow, for r²SCAN+rVV10. The steepest slope of a uniform reversal's energy against its polarisation, on the route where it's least, against the coercive fields along c of (111) HfO2 films with Ce, Y or Zr: 7.7 times as large on 5 values (mark 50%). This missed our marks. Films switch by nuclei and moving walls."], "members": [{"member": "Sr", "r²SCAN+rVV10": 45.2, "r²SCAN": 44.0, "PBEsol": 42.5, "LDA": 39.5, "HSE06": 41.4}, {"member": "Mg", "r²SCAN+rVV10": 37.7, "r²SCAN": 37.9, "PBEsol": 36.2, "LDA": 32.1, "HSE06": 37.4}, {"member": "Ca", "r²SCAN+rVV10": 38.2, "r²SCAN": 38.1, "PBEsol": 36.9, "LDA": 33.2, "HSE06": 36.6}, {"member": "Ba", "note": "No value, as the reversed state relaxed to a structure nearer to the tetragonal phase."}], "agreement": {"margin": 2.0, "all methods": {"on_each_member's_sign": {"agree": 3, "disagree": 0}, "on_each_pair's_order": {"agree": 2, "disagree": 0, "too_close_to_tell": 1}}, "r²SCAN against r²SCAN+rVV10": {"on_each_member's_sign": {"agree": 3, "disagree": 0}, "on_each_pair's_order": {"agree": 2, "disagree": 0, "too_close_to_tell": 1}, "mean_difference": -0.367, "mean_absolute_difference_as_percent_of_the_mean_size": 1.2, "mean_absolute_difference_in_changes_between_members_as_percent_of_their_mean_size": 18.7}, "PBEsol against r²SCAN+rVV10": {"on_each_member's_sign": {"agree": 3, "disagree": 0}, "on_each_pair's_order": {"agree": 2, "disagree": 0, "too_close_to_tell": 1}, "mean_difference": -1.83, "mean_absolute_difference_as_percent_of_the_mean_size": 4.5, "mean_absolute_difference_in_changes_between_members_as_percent_of_their_mean_size": 18.7}, "LDA against r²SCAN+rVV10": {"on_each_member's_sign": {"agree": 3, "disagree": 0}, "on_each_pair's_order": {"agree": 2, "disagree": 0, "too_close_to_tell": 1}, "mean_difference": -5.43, "mean_absolute_difference_as_percent_of_the_mean_size": 13.5, "mean_absolute_difference_in_changes_between_members_as_percent_of_their_mean_size": 9.3}, "HSE06 against r²SCAN+rVV10": {"on_each_member's_sign": {"agree": 3, "disagree": 0}, "on_each_pair's_order": {"agree": 2, "disagree": 0, "too_close_to_tell": 1}, "mean_difference": -1.9, "mean_absolute_difference_as_percent_of_the_mean_size": 4.7, "mean_absolute_difference_in_changes_between_members_as_percent_of_their_mean_size": 46.7}}}, {"quantity": "the barrier to uniform reversal across the cation planes, in meV per formula unit", "methods_and_checks": ["DFT, from structures that the learned potential PET-MAD proposed. Each semilocal functional has its own relaxations, and any other method is a single point on those of r²SCAN+rVV10. A barrier is its top over the starting state, so it leaves out the larger climb from any lower structure on the way. Barriers have no measured values. The nearest checks against measurements follow, for r²SCAN+rVV10. The steepest slope of a uniform reversal's energy against its polarisation, on the route where it's least, against the coercive fields along c of (111) HfO2 films with Ce, Y or Zr: 7.7 times as large on 5 values (mark 50%). This missed our marks. Films switch by nuclei and moving walls."], "members": [{"member": "Sr", "r²SCAN+rVV10": 135.2, "r²SCAN": 146.5, "PBEsol": 139.1, "LDA": 136.6, "HSE06": 165.7}, {"member": "Mg", "r²SCAN+rVV10": 132.6, "r²SCAN": 143.5, "PBEsol": 136.3, "LDA": 133.8, "HSE06": 161.9}, {"member": "Ca", "r²SCAN+rVV10": 138.6, "r²SCAN": 150.2, "PBEsol": 142.4, "LDA": 139.8, "HSE06": 169.9}, {"member": "Ba", "r²SCAN+rVV10": 132.5, "r²SCAN": 143.4, "PBEsol": 135.7, "LDA": 133.3, "HSE06": 162.0}], "agreement": {"margin": 2.0, "all methods": {"on_each_member's_sign": {"agree": 4, "disagree": 0}, "on_each_pair's_order": {"agree": 5, "disagree": 0, "too_close_to_tell": 1}}, "r²SCAN against r²SCAN+rVV10": {"on_each_member's_sign": {"agree": 4, "disagree": 0}, "on_each_pair's_order": {"agree": 5, "disagree": 0, "too_close_to_tell": 1}, "mean_difference": 11.2, "mean_absolute_difference_as_percent_of_the_mean_size": 8.3, "mean_absolute_difference_in_changes_between_members_as_percent_of_their_mean_size": 12.0}, "PBEsol against r²SCAN+rVV10": {"on_each_member's_sign": {"agree": 4, "disagree": 0}, "on_each_pair's_order": {"agree": 5, "disagree": 0, "too_close_to_tell": 1}, "mean_difference": 3.65, "mean_absolute_difference_as_percent_of_the_mean_size": 2.7, "mean_absolute_difference_in_changes_between_members_as_percent_of_their_mean_size": 10.5}, "LDA against r²SCAN+rVV10": {"on_each_member's_sign": {"agree": 4, "disagree": 0}, "on_each_pair's_order": {"agree": 5, "disagree": 0, "too_close_to_tell": 1}, "mean_difference": 1.15, "mean_absolute_difference_as_percent_of_the_mean_size": 0.9, "mean_absolute_difference_in_changes_between_members_as_percent_of_their_mean_size": 8.6}, "HSE06 against r²SCAN+rVV10": {"on_each_member's_sign": {"agree": 4, "disagree": 0}, "on_each_pair's_order": {"agree": 5, "disagree": 0, "too_close_to_tell": 1}, "mean_difference": 30.2, "mean_absolute_difference_as_percent_of_the_mean_size": 22.4, "mean_absolute_difference_in_changes_between_members_as_percent_of_their_mean_size": 33.5}}}, {"quantity": "the barrier on the lowest free path found, in meV per formula unit", "methods_and_checks": ["DFT, from structures that the learned potential PET-MAD proposed. Each semilocal functional has its own relaxations, and any other method is a single point on those of r²SCAN+rVV10. A barrier is its top over the starting state, so it leaves out the larger climb from any lower structure on the way. On a free path the rows of atoms needn't reverse in step, so its barrier depends on the cell's size. The main method is r²SCAN+rVV10. The other methods have only the saddle that is highest in the main one. Barriers have no measured values. The nearest checks against measurements follow, for r²SCAN+rVV10. The steepest slope of a uniform reversal's energy against its polarisation, on the route where it's least, against the coercive fields along c of (111) HfO2 films with Ce, Y or Zr: 7.7 times as large on 5 values (mark 50%). This missed our marks. Films switch by nuclei and moving walls."], "members": [{"member": "Sr", "r²SCAN+rVV10": 34.8, "r²SCAN": 33.0, "PBEsol": 32.2, "LDA": 29.4, "HSE06": 31.5}, {"member": "Mg", "note": "Its rows are in step at its top.", "r²SCAN+rVV10": 34.4, "r²SCAN": 35.5, "PBEsol": 33.2, "LDA": 27.4, "HSE06": 35.0}, {"member": "Ca", "r²SCAN+rVV10": 32.7, "r²SCAN": 33.9, "PBEsol": 31.8, "LDA": 25.0, "HSE06": 33.2}, {"member": "Ba", "note": "Not every route had a reversed state to search towards.", "r²SCAN+rVV10": 50.1, "r²SCAN": 54.2, "PBEsol": 49.5, "LDA": 49.4}]}, {"quantity": "the polarisation that reverses by the tetragonal structure, in μC/cm²", "methods_and_checks": ["DFT, from structures that the learned potential PET-MAD proposed. Each semilocal functional has its own relaxations, and any other method is a single point on those of r²SCAN+rVV10. The nearest checks against measurements follow, for r²SCAN+rVV10. The polarisation by the tetragonal route, against spontaneous ones inferred from Y-doped HfO2 films: 12% off on 3 values (mark 20%). This met our marks. That polarisation, against √3 times the remanent one of (111) HfO2 films with Ce, Y or Zr: 2.1 times as large on 5 values (mark 20%); the changes are 46% off; 2 of 2 go the right way. This missed our marks. A remanent value counts only the part of a film that is polar and switches."], "members": [{"member": "Sr", "r²SCAN+rVV10": 48.3, "r²SCAN": 46.5, "PBEsol": 49.0, "LDA": 50.7}, {"member": "Mg", "r²SCAN+rVV10": 49.4, "r²SCAN": 47.5, "PBEsol": 50.1, "LDA": 51.8}, {"member": "Ca", "r²SCAN+rVV10": 48.6, "r²SCAN": 47.0, "PBEsol": 49.4, "LDA": 51.1}, {"member": "Ba", "note": "No value, as the reversed state relaxed to a structure nearer to the tetragonal phase."}], "agreement": {"margin": 0.3, "all methods": {"on_each_member's_sign": {"agree": 3, "disagree": 0}, "on_each_pair's_order": {"agree": 2, "disagree": 0, "too_close_to_tell": 1}}, "r²SCAN against r²SCAN+rVV10": {"on_each_member's_sign": {"agree": 3, "disagree": 0}, "on_each_pair's_order": {"agree": 2, "disagree": 0, "too_close_to_tell": 1}, "mean_difference": -1.77, "mean_absolute_difference_as_percent_of_the_mean_size": 3.6, "mean_absolute_difference_in_changes_between_members_as_percent_of_their_mean_size": 27.3}, "PBEsol against r²SCAN+rVV10": {"on_each_member's_sign": {"agree": 3, "disagree": 0}, "on_each_pair's_order": {"agree": 2, "disagree": 0, "too_close_to_tell": 1}, "mean_difference": 0.733, "mean_absolute_difference_as_percent_of_the_mean_size": 1.5, "mean_absolute_difference_in_changes_between_members_as_percent_of_their_mean_size": 9.1}, "LDA against r²SCAN+rVV10": {"on_each_member's_sign": {"agree": 3, "disagree": 0}, "on_each_pair's_order": {"agree": 2, "disagree": 0, "too_close_to_tell": 1}, "mean_difference": 2.43, "mean_absolute_difference_as_percent_of_the_mean_size": 5.0, "mean_absolute_difference_in_changes_between_members_as_percent_of_their_mean_size": 9.1}}}, {"quantity": "the polarisation that reverses across the cation planes, in μC/cm²", "methods_and_checks": ["DFT, from structures that the learned potential PET-MAD proposed. Each semilocal functional has its own relaxations, and any other method is a single point on those of r²SCAN+rVV10. The nearest checks against measurements follow, for r²SCAN+rVV10. The polarisation by the tetragonal route, against spontaneous ones inferred from Y-doped HfO2 films: 12% off on 3 values (mark 20%). This met our marks. That polarisation, against √3 times the remanent one of (111) HfO2 films with Ce, Y or Zr: 2.1 times as large on 5 values (mark 20%); the changes are 46% off; 2 of 2 go the right way. This missed our marks. A remanent value counts only the part of a film that is polar and switches."], "members": [{"member": "Sr", "r²SCAN+rVV10": 64.8, "r²SCAN": 66.0, "PBEsol": 64.7, "LDA": 64.7}, {"member": "Mg", "r²SCAN+rVV10": 65.9, "r²SCAN": 67.2, "PBEsol": 65.7, "LDA": 65.8}, {"member": "Ca", "r²SCAN+rVV10": 65.7, "r²SCAN": 66.7, "PBEsol": 65.4, "LDA": 65.5}, {"member": "Ba", "r²SCAN+rVV10": 63.6, "r²SCAN": 65.0, "PBEsol": 63.7, "LDA": 63.3}], "agreement": {"margin": 0.3, "all methods": {"on_each_member's_sign": {"agree": 4, "disagree": 0}, "on_each_pair's_order": {"agree": 5, "disagree": 0, "too_close_to_tell": 1}}, "r²SCAN against r²SCAN+rVV10": {"on_each_member's_sign": {"agree": 4, "disagree": 0}, "on_each_pair's_order": {"agree": 5, "disagree": 0, "too_close_to_tell": 1}, "mean_difference": 1.22, "mean_absolute_difference_as_percent_of_the_mean_size": 1.9, "mean_absolute_difference_in_changes_between_members_as_percent_of_their_mean_size": 16.7}, "PBEsol against r²SCAN+rVV10": {"on_each_member's_sign": {"agree": 4, "disagree": 0}, "on_each_pair's_order": {"agree": 5, "disagree": 0, "too_close_to_tell": 1}, "mean_difference": -0.125, "mean_absolute_difference_as_percent_of_the_mean_size": 0.3, "mean_absolute_difference_in_changes_between_members_as_percent_of_their_mean_size": 16.7}, "LDA against r²SCAN+rVV10": {"on_each_member's_sign": {"agree": 4, "disagree": 0}, "on_each_pair's_order": {"agree": 5, "disagree": 0, "too_close_to_tell": 1}, "mean_difference": -0.175, "mean_absolute_difference_as_percent_of_the_mean_size": 0.3, "mean_absolute_difference_in_changes_between_members_as_percent_of_their_mean_size": 9.0}}}]}